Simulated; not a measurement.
{"formula": "EuLuAgTe3", "space_group": "Cmcm", "property": "refractive index and optical absorption", "method": {"name": "r²SCAN+rVV10 by independent particles, moved to HSE06's gap, without excitons, local fields, phonons or spin–orbit coupling", "program": "dft", "known_error": "In our test on PbTe, whose gap spin–orbit coupling nearly closes, this method falsely made it a solar cell of 28% efficiency."}, "notes": ["Spin–orbit coupling, which is left out, may change the gap and this spectrum.", "The onsets share the error of HSE06's gap. In our tests on three rock-salt chalcogenides of divalent europium, HSE06's gap was 1 to 1.5 eV narrower than the measured one, and we have no test on its other compounds.", "Coordinates of k are in the reciprocal axes of the conventional cell.", "The remaining notes are on the crystal's structure and ground state.", "r²SCAN can make the volume of a compound of divalent Eu 5% too small.", "r²SCAN puts europium's filled 4f states too high, so the real gap may be much wider than r²SCAN's.", "The ground state's two gaps alone don't show whether spin–orbit coupling has inverted the bands.", "With spin–orbit coupling a gap in r²SCAN+rVV10 is usually too narrow, unless the bands are inverted, so it needn't be nearer the real one than the gap without.", "r²SCAN+rVV10 can choose the wrong magnetic order, or give one to a crystal that really has none."], "caution": "Some of these results are doubtful; see the notes after them.", "structure": {"cell": {"a": 4.337, "b": 14.429, "c": 11.165}, "sites": [["Ag", "4c", 0, 0.471, 0.25], ["Eu", "4c", 0, 0.7623, 0.25], ["Lu", "4a", 0, 0, 0], ["Te", "4c", 0, 0.0914, 0.25], ["Te", "8f", 0, 0.3567, 0.0524]], "relaxed_in": "r²SCAN+rVV10", "starting_structure": "a calculated one from the Open Quantum Materials Database"}, "values": {"refractive_index_at_long_wavelengths": 2.88, "electronic_permittivity": 8.27, "refractive_index_at_589_nm": 3.06, "refractive_index_at_589_nm_by_polarisation": {"along a": 3.01, "along b": 3.1, "along c": 3.06}, "birefringence_at_long_wavelengths": 0.071, "birefringence_at_589_nm": 0.092, "abbe_number": null, "onset_of_direct_absorption_at_1_per_μm_eV": 1.45, "onset_above_band_gap_eV": 0.26, "onset_of_direct_absorption_at_10_per_μm_eV": 3.25, "direct_absorption_at_589_nm_per_μm": 4.4, "efficiency_of_an_ideal_solar_cell_0.5_μm_thick_by_direct_absorption_percent": 25.2}, "ground_state": {"method": "r²SCAN+rVV10", "program": "dft", "energy_above_hull_meV_per_atom": 27, "magnetic_order": "ferromagnetic", "kind_of_order_is_decided_in_this_method": false}, "notes_on_the_results": {"notes": ["Spin–orbit coupling takes much of r²SCAN+rVV10's gap, so this spectrum, which lacks it, may be far from the real one.", "Every transition is moved up by 1.07 eV, which makes the least direct gap 1.40 eV, as in HSE06. The band gap in HSE06 is 1.19 eV, and without phonons nothing is absorbed between the two.", "The transition across r²SCAN+rVV10's least direct gap, at a point near k = (0, 0.81, 0), is forbidden or nearly so: its Kane energy 2|p|²/m is under 0.01 eV. The first transition at that point whose mean Kane energy is 1 eV or more lies 1.90 eV higher.", "The polarisations' onsets lie close together: their spread, from where one reaches 1 per μm to where all do, is 0.07 eV.", "Up to 8 eV, the mean ε₂, smoothed by 0.1 eV, has a peak of 15 at 5.0 eV.", "Light of 589 nm lies above the direct gap, so the index there is the real part of a complex one, which we haven't tested and which can change fast with the wavelength. The mean index rises by 0.1576 from 656 to 486 nm, for an Abbe number of 13.1, which doesn't count, since the crystal absorbs at or near those wavelengths.", "Sunlight (AM1.5G) offers 40.3 mA/cm² above the band gap of 1.19 eV, of which a film 500 nm thick on a mirror, with no reflection at its front, absorbs 30.8 by direct transitions. With only the radiative loss of a perfect absorber with that gap, a film's efficiency would be 25.2%. That is as uncertain as the absorption near the edge.", "The shift exceeds the gap that it corrects, so the strength of the absorption near the edge is uncertain. Where that absorption is strong, the index is uncertain too, even at long wavelengths. In a magnet one shift for all transitions is crude, and those within an ion's own shell, which colour many such crystals, are missing. If p, d or f levels of Te form a band edge, spin–orbit coupling mixes them, which can brighten a weak or forbidden transition, though not one that parity forbids. r²SCAN+rVV10 misplaces the f levels of Eu, so the transitions from or to them are unreliable.", "The remaining notes are on the crystal's structure and ground state.", "The crystal lies 27 meV per atom above another structure of this formula, one from OQMD in space group Pnma.", "The magnetic order is undecided, since the lowest states are too close to rank with confidence.", "The gap depends on the order: in r²SCAN+rVV10 and on the same k-points, another state, with opposed spins and no net moment, has a gap that is 0.06 eV wider."]}, "run_times": {"this_property": ["HSE06 single point with band energies (12 atoms, 24 k-points, bands at 7 k-points, spin-polarised): 1.7 min on 16 vCPUs (Intel Xeon).", "r²SCAN+rVV10 single point with independent-particle optics (12 atoms, 108 k-points, 212 bands, k·p interpolation between the k-points, spin-polarised): 86 s on 16 vCPUs (Intel Xeon).", "r²SCAN+rVV10 single point with independent-particle optics (12 atoms, 108 k-points, 1 k-point for the optics, 50 empty bands, spin-polarised): 99 s on 16 vCPUs (Intel Xeon).", "Together these used 77 vCPU-minutes."]}}